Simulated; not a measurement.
{"formula": "Bi2FeCrO6", "space_group": "R3", "property": "dielectric response", "method": {"name": "r²SCAN+U (U = 2.5 eV on Fe and 1 eV on Cr) finite displacements for the vibrations and the Born charges, by forces and Berry phases, and HSE06 perturbation theory for the electronic permittivity, at 0 K, in its magnetic order", "program": "dft", "known_error": "In our tests of this method on magnetic insulators in which HSE06 gave a value, most of them with a U, the electronic permittivity was typically 5% from the measured one (12 crystals, whose mean errors reached 10%), and the static one typically 7% (15, many measured at room temperature, whose mean errors reached 21%)."}, "notes": ["Perturbation theory here doesn't take r²SCAN with spin, so the electronic permittivity is HSE06's, on the same structure.", "r²SCAN can greatly overstate the polar distortion of a salt of Pb or Bi, and the frequencies and the static permittivity may then be well off.", "The indices and the reflectance, at normal incidence, hold well below the gap and above the vibrations, and the polarisability is by Clausius and Mossotti's relation. A single permittivity is a mean over directions, and the single index and the reflectance follow from the mean electronic permittivity. The principal indices are listed lowest first, and the birefringence is their spread.", "Tensors have x along a and y in the plane of a and b, and a Born tensor is that of the atom at its site's listed position, with a row for each direction of the field. An element's sites are numbered in the structure's order.", "The listed frequencies are harmonic, at Γ and transverse, with each degenerate set given once. Stability away from Γ wasn't calculated.", "The static permittivity is for a cell that keeps its shape, so it leaves out any part from a piezoelectric strain.", "The values leave out spin–orbit coupling.", "The remaining notes are on the crystal's structure and ground state.", "In our tests on oxides, the gap in r²SCAN with a U missed measured ones by 0.5 eV on average, and was about as often too wide as too narrow.", "r²SCAN+U can choose the wrong magnetic order, or give one to a crystal that really has none."], "structure": {"cell": {"a": 5.555, "c": 13.759}, "sites": [["Bi", "3a", 0, 0, 0], ["Bi", "3a", 0, 0, 0.4966], ["Fe", "3a", 0, 0, 0.223], ["Cr", "3a", 0, 0, 0.7167], ["O", "9b", 0.1052, 0.3488, 0.787], ["O", "9b", 0.1108, 0.7569, 0.2891]], "relaxed_in": "r²SCAN+U (U = 2.5 eV on Fe and 1 eV on Cr)", "starting_structure": "a calculated one from the Materials Project"}, "values": {"static_permittivity": 44.4, "electronic_permittivity": 6.28, "ionic_permittivity": 38.1, "refractive_index": 2.5, "principal_refractive_indices": [2.441, 2.536, 2.536], "birefringence": 0.095, "reflectance_below_the_gap": 0.184, "electronic_polarisability_Å3_per_formula_unit": 18.7, "static_permittivity_tensor": [[52.5, 0, 0], [0, 52.5, 0], [0, 0, 28.1]], "electronic_permittivity_tensor": [[6.43, 0, 0], [0, 6.43, 0], [0, 0, 5.96]], "born_charges_e": [{"site": "Bi1", "mean": 4.66, "tensor": [[4.82, 0.23, 0], [-0.23, 4.82, 0], [0, 0, 4.33]]}, {"site": "Bi2", "mean": 4.82, "tensor": [[5.0, -0.25, 0], [0.25, 5.0, 0], [0, 0, 4.46]]}, {"site": "Fe", "mean": 4.22, "tensor": [[4.36, 0.05, 0], [-0.05, 4.36, 0], [0, 0, 3.94]]}, {"site": "Cr", "mean": 3.36, "tensor": [[3.46, 0, 0], [0, 3.46, 0], [0, 0, 3.16]]}, {"site": "O1", "mean": -2.8, "tensor": [[-2.61, -0.31, 0.6], [-0.07, -3.17, -0.2], [0.67, -0.32, -2.63]]}, {"site": "O2", "mean": -2.88, "tensor": [[-3.32, 0.46, 0.09], [0.24, -2.65, 0.61], [-0.04, 0.77, -2.67]]}], "infrared_active_frequencies_cm-1": [80, 113, 137, 159, 242, 247, 273, 282, 318, 341, 353, 368, 375, 461, 484, 523, 523, 674], "permittivity_that_each_adds": [11.4, 0.01, 11.2, 3.87, 1.77, 0.98, 3.39, 0.93, 0.33, 0.22, 1.79, 1.01, 0.11, 0.01, 0.27, 0.56, 0.23, 0.0], "other_optical_frequencies_cm-1": [], "highest_polar_longitudinal_frequency_cm-1": 677}, "ground_state": {"method": "r²SCAN+U", "program": "dft", "energy_above_hull_meV_per_atom": 20, "magnetic_order": "ferrimagnetic"}, "notes_on_the_results": {"notes": ["Of the 38.1 that the ions add to the mean permittivity, 11.4 comes from the vibration at 80 cm⁻¹ (kinetic energy 85% Bi), 11.2 from that at 137 cm⁻¹ (42% Bi, 35% O, 12% Fe and 11% Cr) and 3.87 from that at 159 cm⁻¹ (44% O, 27% Bi, 15% Cr and 14% Fe). The polar vibrations' mean frequency, weighted by what each adds and taken over inverse squares, is 120 cm⁻¹.", "The lowest optical vibration's kinetic energy is 85% Bi, and the highest one's 100% O.", "For comparison, the crystal was relaxed again and calculated wholly in PBEsol, with a U of 2.8 eV on Cr and 3.5 eV on Fe. Its volume there is 1.4% smaller. Its gap on the k-mesh is then 1.39 eV. That gives a mean electronic permittivity of 8.28 and a static one of 43.5, with the lowest vibration at 87 cm⁻¹. That relaxation, and any run in PBEsol with phonons or Berry phases, count in this record's times, but not in its values."]}, "run_times": {"this_property": ["r²SCAN+U finite-difference Γ-point phonons with their ground state (10 atoms, 5×5×5 k-mesh, spin-polarised): 4.4 min on 16 vCPUs (Intel Xeon).", "r²SCAN+U single point with Berry-phase polarisation (10 atoms, 6×6×6 k-mesh, spin-polarised): 26 s on 4 vCPUs (Intel Xeon).", "r²SCAN+U single point with Berry-phase polarisation, 20 runs (10 atoms, 6×6×6 k-mesh, spin-polarised): 19 to 50 s each on 16 vCPUs (Intel Xeon), summing to 9.3 min.", "HSE06 single point (10 atoms, 50 k-points, spin-polarised): 29 s on 16 vCPUs (Intel Xeon).", "HSE06 DFPT permittivity and Born charges with their ground state (10 atoms, 50 k-points, further k-points of its own for the field's response, spin-polarised): 4.6 min on 16 vCPUs (Intel Xeon).", "PBEsol+U single point, 2 runs (10 atoms, spin-polarised): 8 s (4×4×4 k-mesh) and 23 s (7×7×7 k-mesh) on 4 vCPUs (AMD EPYC).", "PBEsol+U relaxation (10 atoms, 4×4×4 k-mesh, spin-polarised, 7 steps): 20 s on 4 vCPUs (AMD EPYC).", "PBEsol+U single point with band energies (10 atoms, 7×7×7 k-mesh, bands at 92 k-points, spin-polarised): 11 s on 16 vCPUs (AMD EPYC).", "PBEsol+U single point with band energies (10 atoms, 7×7×7 k-mesh, bands at 51 k-points, spin-polarised): 29 s on 4 vCPUs (AMD EPYC).", "PBEsol+U DFPT Γ-point phonons, permittivity and Born charges with their ground state (10 atoms, 6×6×6 k-mesh, further k-points of its own for the field's response, spin-polarised): 1.7 min on 16 vCPUs (Intel Xeon).", "Together these used 5.7 vCPU-hours."]}}